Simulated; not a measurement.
{"formula": "La2NiMnO6", "space_group": "C2/m", "property": "relaxed structure and formation energy", "method": {"name": "r²SCAN+U (U = 2.4 eV on Ni and 1.7 eV on Mn)", "program": "dft", "known_error": "On oxides and halides with a U in our tests, it missed measured formation enthalpies by 0.03 eV per atom and volumes by 1% on average. Its competing phases and elements may have used any of our builds. Put on one zero, their energies agreed within 0.13 meV per atom in nine of ten, but about one magnetic run in fifty ended in another state."}, "notes": ["A learned potential took the relaxation's first steps, and DFT finished it. No distortion of lower symmetry was looked for, except any that an order of spins or orbitals brings, so the crystal may be unstable against one.", "The hull is built from a list of measured and predicted phases of these elements, in the same method. Most of those were relaxed by a learned potential and then loosely by DFT, which in a few left the potential's cell as it was.", "The energies of the metals with a U, and of O₂, F₂ and Cl₂, each have a shift that is fitted to measured formation enthalpies.", "A label such as O1 counts that element's sites, in the structure's order.", "The formation energy is relative to double hcp La, Ni's fitted energy, Mn's fitted energy and O₂'s fitted energy.", "In our tests on oxides, the gap in r²SCAN with a U missed measured ones by 0.5 eV on average, and was about as often too wide as too narrow.", "r²SCAN+U can choose the wrong magnetic order, or give one to a crystal that really has none."], "structure": {"cell": {"a": 9.476, "b": 5.45, "c": 5.533, "beta": 125.46}, "sites": [["La", "4i", 0.2501, 0, 0.745], ["Ni", "2a", 0, 0, 0], ["Mn", "2d", 0, 0.5, 0.5], ["O", "4i", 0.2585, 0, 0.1876], ["O", "8j", 0.0386, 0.2564, 0.298]], "relaxed_in": "r²SCAN+U (U = 2.4 eV on Ni and 1.7 eV on Mn)", "before_relaxation": {"source": "a calculated one from the Open Quantum Materials Database", "space_group": "C2/m", "cell": {"a": 9.473, "b": 5.436, "c": 5.543, "beta": 125.51}, "sites": [["La", "4i", 0.2503, 0, 0.7453], ["Ni", "2a", 0, 0, 0], ["Mn", "2d", 0, 0.5, 0.5], ["O", "4i", 0.2569, 0, 0.1821], ["O", "8j", 0.0408, 0.2549, 0.2988]]}}, "values": {"formation_energy_eV_per_atom": -2.84, "energy_above_hull_meV_per_atom": 0, "band_gap_eV": 1.73, "gap_is_direct": false, "least_direct_gap_eV": 2.38, "density_g_per_cm3": 6.95, "volume_Å3_per_atom": 11.64, "magnetic_order": "ferromagnetic", "kind_of_order_is_decided_in_this_method": true, "net_moment_μB_per_formula_unit": 5.0, "dimensions_of_bonding": 3, "is_polar": false, "nearest_neighbours_Å": {"Mn–O": 1.9, "Ni–O": 2.03, "La–O": 2.4}, "neighbours": {"La": "11 O at 2.40 to 2.98 Å [1 more O at 3.13 Å]", "Ni": "6 O at 2.03 Å [NiO₆ octahedron]", "Mn": "6 O (4 at 1.90 and 2 at 1.91 Å) [MnO₆ octahedron]", "O1": "1 Mn at 1.91 Å, 1 Ni at 2.03 Å (Mn–O–Ni 157°) and 3 La (1 at 2.40 and 2 at 2.76 Å)", "O2": "1 Mn at 1.90 Å, 1 Ni at 2.03 Å (Mn–O–Ni 163°) and 4 La (2 at 2.52 to 2.53 and 2 at 2.96 to 2.98 Å)"}, "shortest_distances_of_other_pairs_Å": {"La–Ni": 3.34, "La–Mn": 3.34, "La–La": 3.84, "Ni–Mn": 3.86}, "lowest_mixture_of_other_formulas": [{"formula": "La4Ni3MnO12", "space_group": "P-1", "share_of_atoms": 0.5, "formation_energy_eV_per_atom": -2.659, "structure_is_from": "the Materials Project"}, {"formula": "La4NiMn3O12", "space_group": "P-1", "share_of_atoms": 0.5, "formation_energy_eV_per_atom": -2.925, "structure_is_from": "the Materials Project"}], "energy_above_that_mixture_meV_per_atom": -48}, "measured": ["Measured on La2NiMnO6 (monoclinic B-site ordered double perovskite, P21/c): band gap 1.42 eV (ceramic, UV-visible absorption).", "Measured on La2NiMnO6 (phase not stated): band gap 1.08 eV (direct).", "Measured on La2NiMnO6 (B-site ordered monoclinic double perovskite, P21/c): saturation moment per atom 0.425 μB (ceramic, 10 K, SQUID-VSM magnetometry).", "Measured on La2MnNiO6 (P21/c): saturation moment per atom 0.439 μB (polycrystal, 5 K, magnetization up to 5 T)."], "notes_on_the_results": {"notes": ["Through its 11 O, La shares faces with 4 La, 3 Ni and 3 Mn, edges with 2 La, 1 Ni and 1 Mn, and corners with 10 La. Through its 6 O, Ni shares faces with 6 La, edges with 2 La, and corners with 6 Mn. Through its 6 O, Mn shares faces with 6 La, edges with 2 La, and corners with 6 Ni.", "Another structure of this formula, one from the Materials Project in space group P2_1/c, lies 1 meV per atom below the crystal, which counts as a tie, and has nearly the same volume.", "Occupations of the d shells' natural orbitals, out of 1 for each spin, with U = 1.7 eV on Mn and 2.4 eV on Ni: Ni, majority 1.00 × 3, 0.98 × 2 and minority 0.99 × 3, 0.16 × 2; Mn, majority 0.99 × 3, 0.52 × 2 and minority 0.29 × 2, 0.13 × 2, 0.12.", "The band gap is indirect, from the zone-boundary point k = (1, 0, −0.5) to the zone-boundary point k = (1, 0, 0). Both edges of the gap belong to the majority spin. The least direct gap within one spin lies at the zone-boundary point k = (0, 0, 0.5). Here k is in the reciprocal axes of the conventional cell."]}, "run_times": {"relaxation_and_ground_state": ["The learned potential PET-OMat, first guess at the structure, which DFT may not use (10 atoms): 6 s on 4 vCPUs (AMD EPYC).", "r²SCAN+U single point, 13 runs: from 5 s (10 atoms, 48 k-points, light settings) to 19 s (40 atoms, 12 k-points, spin-polarised, light settings) on 4 vCPUs, summing to 2.0 min.", "r²SCAN+U single point, 6 runs (spin-polarised): from 7 s (20 atoms, 32 k-points, light settings) to 67 s (40 atoms, 96 k-points) on 16 vCPUs (Intel Xeon), summing to 2.2 min.", "r²SCAN+U relaxation, 3 runs (spin-polarised): from 8 s (10 atoms, 72 k-points, 5 steps) to 17 s (40 atoms, 18 k-points, 5 steps) on 16 vCPUs (Intel Xeon), summing to 34 s.", "r²SCAN+U single point with band energies, 3 runs (10 atoms, 384 k-points, spin-polarised): from 14 s (bands at 17 k-points) to 20 s (bands at 81 k-points) on 16 vCPUs (Intel Xeon), summing to 54 s.", "Together these used 66 vCPU-minutes."]}}